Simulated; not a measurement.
{"formula": "BSb", "space_group": "F-43m", "property": "relaxed structure and ground state", "method": {"name": "PBEsol", "program": "dft", "in_general": "The crystal is relaxed with density functional theory in a plane-wave PAW code, using PBEsol, a GGA functional, with spin. DFT starts from a learned potential's guess (PET-MAD or PET-OMat) where that lies near the starting structure, and from the starting structure too where the guess goes far. A few collinear magnetic orders are tried wherever a moment survives, and the relaxation keeps the starting symmetry unless such an order lowers it. All this is at 0 K, for perfectly ordered crystals, without zero-point energy, spin–orbit coupling, a Hubbard U or long-range dispersion forces."}, "values": {"volume_Å3_per_atom": 17.79, "density_g_per_cm3": 6.19, "formation_energy_eV_per_atom": 0.356, "band_gap_eV": 0.66, "least_direct_gap_eV": 2.69, "magnetic_order": "none"}, "structure": {"cell": {"a": 5.221}, "sites": [["B", "4a", 0, 0, 0], ["Sb", "4c", 0.25, 0.25, 0.25]], "relaxed_in": "PBEsol", "starting_structure": "a calculated one from the Materials Project", "before_relaxation": {"space_group": "F-43m", "cell": {"a": 5.282}, "sites": [["B", "4a", 0, 0, 0], ["Sb", "4c", 0.25, 0.25, 0.25]]}}, "notes_on_the_results": {"notes": ["Relaxed BSb: space group F-43m, 2 atoms in the primitive cell, 17.79 Å³ per atom, 6.19 g/cm³", "Neighbours: B has 4 Sb at 2.26 Å. Sb has 4 B at 2.26 Å [SbB₄ tetrahedron]. The shortest Sb–Sb distance is 3.69 Å.", "Formation energy: 0.356 eV per atom, from α-rhombohedral B (space group R-3m) and rhombohedral Sb (space group R-3m).", "Magnetism: no moments survive from a start with parallel spins.", "Band gap (PBEsol): 0.66 eV, indirect, from Γ to a point near k = (0.89, 0, 0). The least direct gap is 2.69 eV, at Γ. Here k is in the reciprocal axes of the conventional cell."]}, "run_times": {"this_calculation": ["The learned potential PET-MAD, first guess at the structure, which DFT may not use (2 atoms): 13 s on 4 vCPUs (AMD EPYC).", "PBEsol single point, 2 runs (2 atoms): 10 s (1,024 k-points) and 11 s (6×6×6 k-mesh, spin-polarised) on 4 vCPUs (Intel Xeon).", "PBEsol relaxation (2 atoms, 8×8×8 k-mesh, 4 steps): 5 s on 4 vCPUs (Intel Xeon).", "PBEsol single point with band energies, 2 runs (2 atoms, 9×9×9 k-mesh): 9 s (bands at 8 k-points) and 12 s (bands at 132 k-points) on 4 vCPUs (Intel Xeon).", "Together these used 4.0 vCPU-minutes."]}}